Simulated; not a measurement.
{"formula": "FePd4Zn", "space_group": "P4/mmm", "property": "magnetocrystalline anisotropy and orbital moments", "method": {"name": "r²SCAN with spin–orbit coupling, in the projected form, by second variation, summed by tetrahedra", "program": "dft", "known_error": "On 20 ferromagnetic metals in our tests, given their measured structures and orders, it had the measured easy direction for 16 and the anisotropy constant within a factor of two for 10, but another order can reverse its sign. r²SCAN has no unique form for spins that can tilt. On 60 random magnets with small cells, in the DFT code but with smearing, older PAW data and coarser k-meshes, the spin–orbit part in its multicollinear form, which we trust less, differed from the projected form's by a median of 21%, and had the other sign for 6. In the projected form, second variation came within 10% of self-consistent runs for 56 of the 58 of those that had both."}, "notes": ["These values belong to the calculated collinear order, which may well not be the real one, and another order would have others.", "The anisotropy is for 0 K, and includes the dipolar energy. We haven't tested the orbital moments against measurements.", "An element's sites are numbered as they come in the structure.", "The remaining notes are on the crystal's structure and ground state.", "r²SCAN puts the magnetic metals Cr, Fe and Co too low in energy beside many of their compounds, so one that has been made can seem unstable, most of all where that element is among its competing phases.", "r²SCAN can give a metal moments that are too large, or that the real one lacks, and can choose the wrong order."], "caution": "The crystal's structure or ground state is in some doubt; see the notes after the results.", "structure": {"cell": {"a": 2.896, "c": 10.226}, "sites": [["Fe", "1a", 0, 0, 0], ["Pd", "2g", 0, 0, 0.3452], ["Pd", "2h", 0.5, 0.5, 0.1548], ["Zn", "1d", 0.5, 0.5, 0.5]], "relaxed_in": "r²SCAN", "starting_structure": "a calculated one from the Alexandria database"}, "values": {"anisotropy_constant_MJ_per_m3": -1.39, "anisotropy_energy_meV_per_magnetic_atom": -0.74, "easy_plane_at_right_angles_to": "c", "direction_is_clear_of_the_k_point_error": true, "orbital_moments_μB": {"spins along c": {"Fe": 0.049, "Pd1": 0.003, "Pd2": 0.035}, "spins along a": {"Fe": 0.038, "Pd1": 0.001, "Pd2": 0.038}}}, "ground_state": {"method": "r²SCAN", "program": "dft", "energy_above_hull_meV_per_atom": 11, "magnetic_order": "antiferromagnetic", "kind_of_order_is_decided_in_this_method": false}, "notes_on_the_results": {"notes": ["In the calculated order, spins are parallel out to 9.16 Å, and opposed in all of the Fe–Fe pairs at 10.23 Å and in none at 10.44 Å. The real crystal's pattern can be another.", "Spin–orbit coupling is added to the collinear state by second variation. In r²SCAN the spin moments within atomic spheres are Fe ±3.44, Pd2 ±0.30 μB. The magnetic atoms are taken to be those of Fe.", "The spins lie in the plane at right angles to c. Along c they cost 0.74 meV per magnetic atom more, so K = −1.39 MJ/m³, to within about 0.03 from the k-points and how they are summed.", "In meV per magnetic atom, the energy along a less that along c is made of −0.54 from spin–orbit coupling in second variation with smearing, −0.01 from removing the smearing and −0.19 from the dipolar fields between the atoms (without a sample's shape). Half the change in each element's spin–orbit energy is Fe +0.12, Pd −0.64, Zn +0.00. That splits what two elements cause together equally between them, and would add up to the first part if second order were exact.", "Orbital moments are means over a site's atoms, projected on orthogonalised (Löwdin) atomic orbitals, in second variation, and positive where parallel to the atom's spin.", "The dipolar part is summed over the spin density of the run without spin–orbit coupling. It leaves out each atom's field on itself, taking an atom to be all the points that lie nearest to it.", "In its projected form, r²SCAN sees the spin density only along the direction that is being tested, so a tilt of the spins away from that direction has no exchange field.", "The finest k-mesh has 6,534 points. The directions' energies are summed on it by tetrahedra, which have no smearing but converge more slowly with the k-mesh. The density, the spin and orbital moments and the elements' shares have a Gaussian smearing of 0.1 eV. The PAW data and the cutoff, of 561 eV, are the defaults of the DFT code.", "The remaining notes are on the crystal's structure and ground state.", "The magnetic order is undecided, since the lowest states are too close to rank with confidence."]}, "run_times": {"this_property": ["r²SCAN single point (12 atoms, 242 k-points, spin-polarised): 24 s on 4 vCPUs (Intel Xeon).", "NumPy and SciPy, dipolar sum over the spin density: 5 s on 4 vCPUs (Intel Xeon).", "r²SCAN single point with force-theorem magnetic anisotropy, continued from the converged state, 3 runs (12 atoms, 242 k-points, spin-polarised): from 1.7 min to 8.7 min (6,534-point k-mesh for the non-self-consistent bands) on 4 vCPUs (Intel Xeon), summing to 15 min.", "Together these used 62 vCPU-minutes."]}}